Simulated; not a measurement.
{"subject": "a clean grain boundary", "material": "W (bcc)", "boundary": "Σ53 (950)[001] symmetric tilt boundary", "method": "Plane-wave PAW DFT in our DFT code, at 0 K, without vibrations or spin–orbit coupling. The cell is a periodic bicrystal of 88 atoms, with two equivalent boundaries about 14 Å apart. r²SCAN relaxed its atoms (to 0.01 eV/Å, from a shaken start in place of the program's test for saddles) and its third vector, with the other two held at r²SCAN's bulk lattice. The boundary's energy is the bicrystal's excess over the perfect crystal, on the same k-points in the plane. The work of separation is the energy to part one boundary into two faces in the same repeat, so it has no plastic work and no larger reconstruction. The faces are as the cut leaves them, and may keep part of the boundary. r²SCAN relaxed the faces on a coarser mesh, and their energy is on the bicrystal's. The values in PBEsol and RPBE are single points on r²SCAN's structures, scaled evenly to each method's own bulk volume. The bicrystal's mesh has 72 k-points, a Gaussian smearing of 0.15 eV is extrapolated to none, and the smooth cutoff's middle is 450 eV in r²SCAN, 450 eV in PBEsol and 450 eV in RPBE. The search for lower electronic states was on for these energies.", "search": "Potentials only proposed the structures. 2,666 trials, many with annealing, varied the grains' slide and the boundary's number of atoms, in repeats of up to 2 coincidence cells. Most ran on the learned potential NEP89, and the learned potential PET-MAD ranked the best. The first two searches, which were independent, ended on the same energy. r²SCAN relaxed 4 candidates, and this is the lowest that ended soundly, or the simplest within 0.003 J/m² plus 0.7% of it. The cut is the weakest that the potential found among 70 flat and wavy ones, with the two weakest compared in r²SCAN.", "lab_check": "This sort missed its lab check, of clean boundaries in metals. The median of three of our higher-energy boundaries stood for a polycrystal. The energies were measured hot, and ours are at 0 K. Works of separation are unchecked.", "our_tests": "These are of samples from all our crystals. Of 62 boundaries searched again, about three times as long and from other seeds, 4 fell by 3 to 5% in energy and no other by over 1%. In 30, grains 1.7 times as thick changed the energy by 1.3% on average (at most 6.5%), and the excess volume by 0.03 Å (10% of its mean). Relaxing 13 again, with no symmetry and the program's own tolerances and test for saddles, left 12 within 0.5%, while one grain of the other transformed. On six, VASP's r²SCAN was within 3% of our DFT code's in the work of separation, and in the energy within 4%, or 0.003 J/m² for a twin of 0.02.", "geometry": {"relation": "The upper grain is the lower one turned by 180° about the boundary's normal.", "disorientation_deg": 31.9, "lower_grain's_directions": {"x": "[001]", "y": "[5-90]"}, "r²SCAN_lattice_constants_A": [3.169, 3.169, 3.169], "in_series": ["symmetric tilt about [001], at 58.1° (the tilt angle, which is 0° on (100))"]}, "boundary_energy_J_m2": {"r²SCAN": 2.915, "PBEsol": 2.772, "RPBE": 2.588}, "work_of_separation_J_m2": {"r²SCAN": 5.03, "PBEsol": 5.23, "RPBE": 4.37}, "agreement": "The methods agree on the sign of the boundary's energy, and span 11% of r²SCAN's value. The methods agree on the sign of the work of separation, and span 17% of r²SCAN's value.", "r²SCAN_plain_faces": {"about": "r²SCAN relaxed the perfect crystal's slab, 14 Å thick or more and in its smallest repeat, at the flat cut on this plane that the potential found weakest. Where the grains' planes differ, it's the mean of their two slabs. The work to those faces is the work of that cleaving less the boundary's energy.", "work_of_cleaving_the_perfect_crystal_J_m2": 7.95, "work_of_separation_to_those_faces_J_m2": 5.04}, "r²SCAN_form": {"about": "A bond joins atoms within 3.83 Å. An atom is disturbed if its nearest shells, of twelve or more atoms, lie, as a root mean square, over a tenth of the shortest bond from their places in either grain. A hole's radius is the distance from its middle to the nearest nucleus. Counts are for one boundary.", "excess_volume_A3_per_A2": 0.32, "repeat_in_coincidence_cells": 1, "repeat's_area_A2": 51.7, "the_boundary's_plane_is": "no mirror or glide plane", "disturbed_atoms_per_nm2": 32.9, "net_bonds_missing_per_nm2": 7.7, "bonds_cut_in_separation_per_nm2": 56.1, "shortest_distances_A": {"bicrystal": {"W–W": 2.46}, "bulk": {"W–W": 2.74}}, "roomiest_hole's_radius_A": {"bicrystal": 2.13, "bulk": 1.77}}, "r²SCAN_sites": {"about": "The 12 most disturbed of the boundary's unlike sites, and then the bulk's.", "columns": ["element", "height_over_the_boundary_A", "in_each_repeat", "bonds", "shortest_bond_A", "mean_bond_A", "voronoi_volume_A3", "bader_charge_e"], "rows": [["W", 0.4, 1, 12, 2.5, 2.86, 16.0, -0.06], ["W", 0.44, 1, 13, 2.55, 2.99, 17.1, -0.07], ["W", -0.83, 1, 13, 2.58, 3.01, 17.9, 0.04], ["W", -0.66, 1, 13, 2.46, 2.94, 16.2, -0.07], ["W", 0.47, 1, 16, 2.72, 3.12, 18.1, 0.1], ["W", 0.79, 1, 15, 2.71, 3.11, 18.6, 0.07], ["W", 1.54, 1, 13, 2.46, 2.92, 16.0, -0.07], ["W", 1.67, 1, 13, 2.58, 2.95, 16.7, 0.01], ["W", -0.9, 1, 15, 2.68, 3.1, 18.2, 0.08], ["W", -1.72, 1, 13, 2.55, 2.94, 16.3, -0.09], ["W", -1.65, 1, 13, 2.5, 2.89, 15.6, -0.04], ["W", 1.85, 1, 14, 2.65, 3.02, 17.6, 0.05], ["W", "bulk", null, 14, 2.74, 2.93, 15.9, 0.0]]}, "r²SCAN_other_forms": [{"repeat_in_coincidence_cells": 1, "boundary_energy_J_m2": 2.944, "excess_volume_A3_per_A2": 0.34}, {"repeat_in_coincidence_cells": 2, "boundary_energy_J_m2": 2.954, "excess_volume_A3_per_A2": 0.34}], "r²SCAN_structure": {"about": "The relaxed bicrystal, in Cartesian Å. One boundary lies at z = 13.87, and the other at about 0.", "cell": [[3.169, 0.0, 0.0], [1.584, 16.313, 0.0], [0.0, 0.0, 27.731]], "atoms": ["W 2.37 11.01 0.40", "W 2.46 4.10 0.44", "W 3.99 13.34 0.47", "W 0.93 6.36 0.79", "W 2.90 15.59 1.54", "W 2.66 8.49 1.67", "W 2.83 1.45 1.85", "W 4.13 10.69 2.46", "W 1.05 3.59 2.55", "W 2.61 12.87 2.91", "W 2.61 5.77 3.10", "W 4.31 14.98 3.58", "W 1.03 7.90 3.79", "W 1.13 0.86 4.12", "W 2.60 10.07 4.52", "W 2.68 2.99 4.69", "W 4.22 12.24 5.11", "W 1.06 5.14 5.29", "W 2.67 14.38 5.72", "W 2.62 7.29 5.94", "W 2.69 0.23 6.29", "W 1.04 9.46 6.62", "W 1.09 2.37 6.87", "W 2.64 11.62 7.27", "W 2.65 4.52 7.45", "W 4.25 13.77 7.88", "W 1.04 6.69 8.06", "W 2.69 15.90 8.47", "W 2.61 8.85 8.75", "W 2.68 1.76 9.02", "W 4.21 10.99 9.42", "W 1.06 3.90 9.61", "W 2.66 13.14 10.05", "W 2.61 6.09 10.16", "W 4.32 15.27 10.65", "W 1.04 8.24 10.86", "W 1.18 1.18 11.15", "W 2.56 10.32 11.66", "W 2.62 3.31 11.82", "W 4.15 12.50 12.15", "W 0.97 5.50 12.21", "W 2.92 14.73 12.97", "W 2.72 7.80 13.03", "W 2.96 0.63 13.21", "W 2.38 5.30 14.27", "W 2.30 12.21 14.31", "W 0.76 2.97 14.33", "W 3.83 9.95 14.66", "W 1.86 0.72 15.40", "W 2.09 7.83 15.53", "W 1.92 14.86 15.72", "W 0.62 5.62 16.33", "W 3.71 12.72 16.42", "W 2.14 3.45 16.78", "W 2.15 10.54 16.97", "W 0.44 1.33 17.45", "W 3.72 8.42 17.66", "W 3.62 15.46 17.99", "W 2.15 6.24 18.38", "W 2.08 13.32 18.56", "W 0.53 4.07 18.98", "W 3.70 11.17 19.15", "W 2.08 1.93 19.59", "W 2.13 9.02 19.80", "W 2.07 16.09 20.15", "W 3.72 6.86 20.48", "W 3.66 13.94 20.73", "W 2.11 4.70 21.14", "W 2.10 11.79 21.32", "W 0.50 2.55 21.74", "W 3.71 9.63 21.93", "W 2.07 0.41 22.34", "W 2.14 7.46 22.62", "W 2.07 14.56 22.89", "W 0.55 5.33 23.29", "W 3.69 12.41 23.47", "W 2.10 3.17 23.92", "W 2.14 10.23 24.03", "W 0.44 1.04 24.52", "W 3.71 8.08 24.72", "W 3.58 15.14 25.02", "W 2.19 6.00 25.52", "W 2.13 13.00 25.68", "W 0.61 3.81 26.01", "W 3.78 10.81 26.08", "W 1.84 1.58 26.83", "W 2.03 8.51 26.90", "W 1.80 15.68 27.07"]}, "run_times": ["search for the boundary's low forms, on the learned potential NEP89 (in LAMMPS) and the learned potential PET-MAD, 2 runs: 381 to 872 s each on 16 vCPUs (AMD EPYC, Intel Xeon).", "r²SCAN relaxation of the bulk, in our DFT code (1 atoms): 18 s on 16 vCPUs (AMD EPYC).", "r²SCAN relaxation of one form of the boundary, with single points of it and of the perfect crystal, in our DFT code, 3 runs (82 to 88 atoms): 447 to 956 s each on 16 vCPUs (AMD EPYC, Intel Xeon).", "r²SCAN relaxation of one form of the boundary, with single points of it and of the perfect crystal, in our DFT code (172 atoms): 454 s on 32 vCPUs (AMD EPYC).", "r²SCAN single points of the bicrystal and the perfect crystal, in our DFT code, 2 runs (88 atoms): 1,582 to 2,551 s each on 16 vCPUs (AMD EPYC, Intel Xeon).", "search for the weakest cut, on the learned potential PET-MAD (88 atoms): 74 s on 16 vCPUs (AMD EPYC).", "r²SCAN relaxation and single point of the cleaved cell, in our DFT code, 2 runs (88 atoms): 1,704 to 3,717 s each on 32 vCPUs (Intel Xeon).", "PBEsol relaxation of the bulk, in our DFT code (1 atoms): 13 s on 16 vCPUs (AMD EPYC).", "PBEsol single points of the bicrystal and the perfect crystal, in our DFT code (88 atoms): 1,840 s on 16 vCPUs (Intel Xeon).", "PBEsol single point of the cleaved cell, in our DFT code (88 atoms): 1,275 s on 32 vCPUs (Intel Xeon).", "RPBE relaxation of the bulk, in our DFT code (1 atoms): 14 s on 16 vCPUs (AMD EPYC).", "RPBE single points of the bicrystal and the perfect crystal, in our DFT code (88 atoms): 873 s on 16 vCPUs (Intel Xeon).", "RPBE single point of the cleaved cell, in our DFT code (88 atoms): 571 s on 32 vCPUs (Intel Xeon).", "r²SCAN single points of the bicrystal and the perfect crystal, in our DFT code (172 atoms): 5,419 s on 32 vCPUs (AMD EPYC 9755).", "search for the perfect crystal's weakest flat cut, on the learned potential PET-MAD (46 atoms): 18 s on 8 vCPUs (Intel Xeon).", "r²SCAN relaxation and single point of the cleaved cell, in our DFT code (46 atoms): 658 s on 16 vCPUs (AMD EPYC 9755)."]}